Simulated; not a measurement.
{"formula": "LiAlSiO4·H2O", "space_group": "Pna2_1", "property": "elastic stiffness", "method": {"name": "r²SCAN, from the stresses under small strains with the atoms relaxed, at 0 K", "program": "dft", "known_error": "In our tests of r²SCAN on semiconductors and insulators without moments, the bulk modulus was typically 6% from the measured one (167 crystals), and the shear modulus 4%, mostly too high (57)."}, "notes": ["The remaining notes are on the crystal's structure and ground state.", "The gap in r²SCAN is typically 20 to 30% too narrow, by our tests."], "caution": "Some of these results are doubtful; see the notes after them.", "structure": {"cell": {"a": 10.466, "b": 8.123, "c": 4.961}, "sites": [["Li", "4a", 0.1908, 0.1859, 0], ["Al", "4a", 0.1548, 0.5853, 0.0062], ["H", "4a", 0.0188, 0.9529, 0.6235], ["H", "4a", 0.0254, 0.8307, 0.3738], ["Si", "4a", 0.1441, 0.3752, 0.5073], ["O", "4a", 0.0234, 0.0816, -0.0418], ["O", "4a", 0.0041, 0.6662, 0.0691], ["O", "4a", 0.1725, 0.399, 0.1866], ["O", "4a", 0.1839, 0.5449, 0.6639], ["O", "4a", 0.2306, 0.2247, 0.6223]], "relaxed_in": "r²SCAN", "starting_structure": "a calculated one from the Materials Project"}, "values": {"bulk_modulus_GPa": null, "shear_modulus_GPa": null, "young_modulus_GPa": null, "poisson_ratio": null, "elastically_stable": null, "elastic_constants_GPa": null, "density_g_per_cm3": 2.27}, "ground_state": {"method": "r²SCAN", "program": "dft", "energy_above_hull_meV_per_atom": 5, "magnetic_order": "none"}, "notes_on_the_results": {"notes": ["A strain of about 1% moves atoms by up to 0.16 Å, too far for the stresses to be taken as linear in it, so there are no reliable elastic constants. The crystal is very soft along that motion, or unstable. Atoms of the site H2, counting that element's sites in the structure's order, move furthest, one of them roughly along [10−1], under the strain ε₁ = −1%, ε₄ = −1.5% (x along a and y in the plane of a and b).", "A linear fit to the stresses all the same gives, in GPa, C₁₁ = 108, C₁₂ = 60.8, C₁₃ = 32.4, C₂₂ = 92.2, C₂₃ = 28.9, C₃₃ = 120, C₄₄ = 52.2, C₅₅ = 27.8, C₆₆ = 40.7 (atoms relaxed under strains of about 1%, x along a and y in the plane of a and b). Hill's mean of those gives a bulk modulus of 62.4 GPa and a shear modulus of 35.0 GPa. These numbers may be far off, and don't count as results."]}, "run_times": {"this_property": ["r²SCAN relaxation in a fixed cell for the elastic constants, 6 runs (40 atoms, 54 k-points): from 41 s (6 steps) to 47 s (7 steps) on 16 vCPUs (AMD EPYC), summing to 4.5 min."]}}